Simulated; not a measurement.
{"property": "formation energy and charge levels of a defect in a 2D semiconductor or insulator", "host": "monolayer WSe₂ (2H)", "formula": "WSe2", "defect": "Os on a site of Se", "symbol": "Os_Se", "series": ["Atoms on a site of Se, in monolayer WSe₂, with what is put in changing", "Monolayers with Os on the site of an anion, with the host changing"], "method": "Plane-wave PAW DFT in our DFT code, on a free-standing monolayer that repeats only in its plane, with no symmetry and no vibrations. r²SCAN+rVV10 made 85 rough relaxations in a cell of 48 sites at one k-point, from different sites, remade bonds, random moves and net spins, and from the lowest neutral shapes among 120 relaxations in a learned potential. The search had no starts from the learned potential PET-MAD. In 3,051 other cases its starts gave a neutral form over 0.1 eV (4% of a typical gap) below the other first starts' in 1.0%, and such a form of another defect in 2.4%. That test covered only neutral states. r²SCAN+rVV10 relaxed the lowest few at each charge in the main cell of 108 sites at Γ, and HSE06, which has no dispersion here, relaxed the lowest few of those, and each charge's shape at the next. r²SCAN+rVV10 also tried HSE06's lowest. rev-vdW-DF2 relaxed only r²SCAN+rVV10's lowest, or failing that HSE06's. Each of these three functionals has its own lattice, which is held. Forces were brought under 0.025 eV/Å. The charges from −2 to +2 were tried. The screened hybrid is a single point on HSE06's structure. It is r²SCAN with a share of exact exchange that follows the sheet's calculated screening, from 6% at short range to 100% at long range. Spin–orbit coupling is only in the values that name it, which are single points with any moment along the normal. Each listed charge's lowest state in the main cell was tested by our DFT code's search for lower electronic states. A charged cell is corrected to a lone defect by our own form of the dielectric-slab correction (after Komsa and others, Phys. Rev. X 4, 031044), with r²SCAN+rVV10's static polarisabilities and the far atoms' potentials.", "lab_check_and_known_error": "This kind missed its lab check for levels, sites and ionisation energies, and passed it for the type of doping. The levels were measured by tunnelling in Mo and W dichalcogenides on substrates, while these sheets are free, and are themselves uncertain by 0.1 to 0.35 eV. With spin–orbit shifts added, HSE06's one-electron levels missed 21 measured depths by 0.30 eV on average (14% of the gap, against a mark of 10%), mostly by being shallower, and ordered 87% of clearly different pairs rightly. Its charge transition levels missed 12 by 0.29 eV (15%), the screened hybrid's by 0.27 (14%), and both ordered only 55% rightly. HSE06 had the measured type of doping in 24 of 26 cases, and the site, shape or spin in 10 of 14, some of them measured on thicker crystals, and two hosts' ionisation energies missed by 3% on average. Before doubtful measurements were set aside those were 25 of 29, 10 of 15 and, for three hosts, 6%. No formation energy was checked against a measurement. In r²SCAN+rVV10, and mostly in Mo and W dichalcogenides, a cell about twice as large moved formation energies and levels by 0.02 eV on average (under 1% of the mean energy or gap), though a shallow carrier's can move by 0.2. In that functional VASP repeated 49 formation energies to 0.02 eV on average (0.7% of their mean size), and 99 levels to under 0.01 eV (0.3% of the gap). In 59 cases from across this kind, a search with three times the starts found an HSE06 state that was over 0.1 eV lower (4% of a typical gap) at 10 of 195 charges, by up to 0.85 eV, though at none in a Mo or W dichalcogenide.", "definitions": "A defect counts as named while its guests stay near their sites and no other atom leaves its own by most of a bond. Other defects of the same atoms, such as swaps, weren't searched in full. Charge transition levels are thermodynamic, between the lowest shapes and spins found at each charge, and include the weakly screened energy of charging a sheet in vacuum. Of the band gaps, only the screened hybrid's and G₀W₀'s have that energy too, so a level just beyond another method's edge (a negative depth) can be inside a free sheet's gap. The screened hybrid's depths can be a few tenths of an eV too large, as its gap is mostly wider than G₀W₀'s and lacks spin–orbit coupling. A substrate or a dielectric would narrow the gap, and make donors and acceptors shallower. A carrier spreads over the cell if its mean weight on the outer half of the atoms is over 60% of that on all. A charge that is only such a carrier isn't counted, and a method that doesn't hold a charge has no value for its levels. A defect that is positive at mid-gap acts as a donor, and one that is negative as an acceptor, while a neutral one may still be a deep trap. There two charges are given where a level lies within 0.1 eV, and a neutral defect's spread carrier counts as given up. The screening length is 2π times the in-plane polarisability. One-electron levels are Kohn–Sham eigenvalues above that method's valence band, aligned by the far atoms with no charge correction. They're among the ten bands on either side of the last filled one, less those that spread over the cell. Without spin or spin–orbit coupling each holds two electrons. HSE06's solid reservoirs have r²SCAN+rVV10's cells, which are scaled to its own minimum unless they hold layers, chains or molecules. In a limit that is rich in one of the host's elements, the monolayer sets the other's, and no further compound is considered. A method in which the monolayer is unstable against its elements has no such limits. Heights count from the bent sheet, and nearest atoms are in Å from the defect's middle, with z along the normal. Moments are Hirshfeld's. A small v is a vacancy.", "notes": ["HSE06 suits metals poorly, so its formation energies that rest on metallic Os are less sure, though the levels don't rest on that. In HSE06, r²SCAN+rVV10 and rev-vdW-DF2 that metal has a cohesion of about 7.5, 8.6 and 8.7 eV an atom.", "At the charge +2, HSE06 didn't hold a further hole at the defect.", "In HSE06 the level to the charge -2 lies well inside the conduction band, and isn't listed."], "host_values": {"lattice_constants_Å": {"HSE06": [3.287], "r²SCAN+rVV10": [3.299], "rev-vdW-DF2": [3.304]}, "bonds_in_HSE06_Å": {"W–Se": [2.52]}, "band_gap_eV": {"HSE06": 2.08, "screened hybrid": 2.58, "r²SCAN+rVV10": 1.7, "rev-vdW-DF2": 1.6, "r²SCAN+rVV10 with spin–orbit coupling": 1.41, "G₀W₀ from r²SCAN, on HSE06's structure": 2.35}, "valence_band_from_the_vacuum_eV": {"HSE06": -5.47, "screened hybrid": -5.77, "r²SCAN+rVV10": -5.34, "rev-vdW-DF2": -5.31, "r²SCAN+rVV10 with spin–orbit coupling": -5.09}, "static_screening_length_in_r²SCAN+rVV10_Å": 44.1, "formation_energy_eV_per_formula_unit": {"HSE06": -1.94, "r²SCAN+rVV10": -1.62, "rev-vdW-DF2": -1.48}}, "formation_energy_when_neutral_eV": {"from hcp Os and solid Se (P3_121)": {"HSE06": 5.67, "r²SCAN+rVV10": 5.75, "rev-vdW-DF2": 5.39}, "on the two limits": "They are lower bounds, since a guest's own compounds with the host's elements may form first, which can raise them by several eV.", "W-rich, with Os from hcp Os": {"HSE06": 4.7, "r²SCAN+rVV10": 4.94, "rev-vdW-DF2": 4.65}, "Se-rich, with Os from hcp Os": {"HSE06": 5.67, "r²SCAN+rVV10": 5.75, "rev-vdW-DF2": 5.39}}, "charge_with_the_Fermi_level_at_mid_gap": {"HSE06": "0", "screened hybrid": "0", "r²SCAN+rVV10": "0", "rev-vdW-DF2": "0"}, "charges_stable_within_the_gap": {"HSE06": [1, 0, -1], "screened hybrid": [1, 0, -1]}, "charge_transition_levels": [{"transition": "(+1/0)", "from_the_vacuum_eV": {"HSE06": -5.05, "screened hybrid": -5.08, "r²SCAN+rVV10": -5.16, "rev-vdW-DF2": -5.43, "r²SCAN+rVV10 with spin–orbit coupling": -5.22}, "above_the_valence_band_eV": {"HSE06": 0.42, "screened hybrid": 0.69, "r²SCAN+rVV10": 0.18, "rev-vdW-DF2": -0.11, "r²SCAN+rVV10 with spin–orbit coupling": -0.13}, "below_the_conduction_band_eV": {"HSE06": 1.65, "screened hybrid": 1.89, "r²SCAN+rVV10": 1.52, "rev-vdW-DF2": 1.71, "r²SCAN+rVV10 with spin–orbit coupling": 1.54}}, {"transition": "(0/-1)", "from_the_vacuum_eV": {"HSE06": -3.95, "screened hybrid": -4.0, "r²SCAN+rVV10": -4.02, "rev-vdW-DF2": -4.02, "r²SCAN+rVV10 with spin–orbit coupling": -4.0}, "above_the_valence_band_eV": {"HSE06": 1.53, "screened hybrid": 1.77, "r²SCAN+rVV10": 1.32, "rev-vdW-DF2": 1.29, "r²SCAN+rVV10 with spin–orbit coupling": 1.09}, "below_the_conduction_band_eV": {"HSE06": 0.55, "screened hybrid": 0.81, "r²SCAN+rVV10": 0.38, "rev-vdW-DF2": 0.31, "r²SCAN+rVV10 with spin–orbit coupling": 0.32}}], "agreement_of_the_methods": "HSE06, r²SCAN+rVV10 and rev-vdW-DF2 agree on the sign of the formation energy from the elements, and span 0.36 eV, or 6% of the largest. HSE06, screened hybrid, r²SCAN+rVV10 and rev-vdW-DF2 agree on its charge at mid-gap. From the vacuum, the 4 functionals' (+1/0) levels span 0.38 eV, or 18% of HSE06's gap. From the vacuum, the 4 functionals' (0/-1) levels span 0.07 eV, or 3% of HSE06's gap.", "states": [{"charge": 1, "method": "HSE06", "net_spin_μB": 3, "structure": "One Os lies 0.05 Å outwards from a site of Se, with 3 W at 2.57 Å.", "largest_moments_μB": ["Os 2.30", "W 0.10", "W 0.10", "W 0.10"], "Bader_charges_e": ["Os -0.15"], "one_electron_levels_in_the_gap_eV": {"HSE06": ["1.68 (×2): up, empty, 56% on W, 27% on Se, 17% on Os", "1.23 (×2): down, empty, 50% on Os, 29% on W, 21% on Se", "1.32: down, empty, 53% on Os, 24% on Se, 22% on W", "1.88 (×2): down, empty, 65% on W, 21% on Se, 14% on Os"], "r²SCAN+rVV10 with spin–orbit coupling": ["0.42: empty", "0.56: empty", "0.70: empty", "1.09: empty", "1.14: empty", "1.24 (×2): empty"]}, "charge_correction_eV": 0.77, "nearest_atoms": ["Os 0.00 0.00 1.66", "W -1.63 0.94 -0.09", "W 1.62 0.94 -0.09", "W 0.00 -1.88 -0.09", "Se 3.24 -0.01 1.62", "Se 1.63 -2.80 1.62", "Se 1.61 2.82 1.62", "Se -3.25 -0.01 1.62", "Se -1.61 2.82 1.63", "Se -1.63 -2.80 1.62", "Se 0.00 0.00 -1.78"], "next_states_found": [{"higher_by_eV": {"HSE06": 0.41}, "net_spin_μB": 1, "structure": "One Os lies 0.30 Å inwards and 0.74 Å sideways from a site of Se, with 4 W at 2.38 (×2), 2.81 and 3.30 Å and 3 Se at 2.66 (×2) and 3.16 Å."}]}, {"charge": 0, "method": "HSE06", "net_spin_μB": 0, "structure": "One Os lies 0.39 Å inwards and 0.81 Å sideways from a site of Se, with 4 W at 2.34 (×2), 2.82 and 3.18 Å and 3 Se at 2.64 (×2) and 3.11 Å.", "Bader_charges_e": ["Os -0.46"], "one_electron_levels_in_the_gap_eV": {"HSE06": ["0.03: filled, 46% on W, 31% on Se, 23% on Os", "1.46: empty, 49% on W, 30% on Os, 21% on Se"], "r²SCAN+rVV10 with spin–orbit coupling": ["0.82 (×2): empty"]}, "nearest_atoms": ["Os 0.00 0.00 1.23", "W 0.88 -1.66 -0.17", "W -1.00 1.59 -0.17", "W 2.20 1.27 -0.01", "Se -0.87 -2.44 1.74", "Se -2.55 0.47 1.74", "Se 0.66 0.38 -1.78", "Se 3.86 0.34 1.63", "Se 2.22 3.18 1.63", "W -2.57 -1.48 0.09", "Se -0.98 3.34 1.60", "Se 2.41 -2.52 1.60"], "next_states_found": [{"higher_by_eV": {"HSE06": 0.14}, "net_spin_μB": 2, "structure": "One Os lies on a site of Se, with 3 W at 2.53 Å."}]}, {"charge": -1, "method": "HSE06", "net_spin_μB": 1, "structure": "One Os lies 0.40 Å inwards and 0.81 Å sideways from a site of Se, with 4 W at 2.34 (×2), 2.81 and 3.21 Å and 3 Se at 2.63 (×2) and 3.07 Å.", "largest_moments_μB": ["Os 0.60", "W 0.35", "W -0.06", "W -0.06"], "Bader_charges_e": ["Os -0.47"], "one_electron_levels_in_the_gap_eV": {"HSE06": ["0.16: up, filled, 56% on W, 30% on Se, 14% on Os", "0.23: up, filled, 39% on Os, 32% on Se, 29% on W", "0.93: up, filled, 50% on W, 28% on Os, 22% on Se", "0.20: down, filled, 55% on W, 31% on Se, 14% on Os", "0.39: down, filled, 44% on Os, 31% on Se, 25% on W"], "r²SCAN+rVV10 with spin–orbit coupling": ["0.16: filled", "0.24: filled", "0.71: filled", "1.30: empty"]}, "charge_correction_eV": 0.75, "nearest_atoms": ["Os 0.00 0.00 1.21", "W 0.88 -1.67 -0.17", "W -1.01 1.60 -0.17", "W 2.19 1.27 0.00", "Se -2.54 0.46 1.72", "Se -0.87 -2.43 1.72", "Se 0.65 0.37 -1.77", "Se 3.85 0.33 1.63", "Se 2.22 3.17 1.63", "W -2.60 -1.50 0.07", "Se -0.98 3.35 1.60", "Se 2.41 -2.52 1.60"]}], "lowest_neutral_shapes_of_the_search": [{"method": "r²SCAN+rVV10, roughly, in the small cell", "above_the_lowest_eV": 0.0, "net_spin_μB": 0, "structure": "One Os lies 0.39 Å inwards and 0.81 Å sideways from a site of Se, with 4 W at 2.34 (×2), 2.82 and 3.21 Å and 3 Se at 2.66 (×2) and 3.11 Å."}, {"method": "r²SCAN+rVV10, roughly, in the small cell", "above_the_lowest_eV": 0.15, "net_spin_μB": 2, "structure": "One Os lies 0.10 Å inwards from a site of Se, with 3 W at 2.49 Å."}, {"method": "r²SCAN+rVV10, roughly, in the small cell", "above_the_lowest_eV": 0.28, "net_spin_μB": 2, "structure": "One Os lies 0.21 Å inwards and 0.59 Å sideways from a site of Se, with 4 W at 2.42 (×2), 2.73 and 3.50 Å and 2 Se at 2.77 Å."}], "run_times": ["r²SCAN+rVV10 single point in our DFT code (48 atoms): 18 s on 4 vCPUs (AMD EPYC).", "r²SCAN+rVV10 rough relaxations of the search, up to eight in turn, in our DFT code, 20 runs (48 atoms): 63 to 1,966 s each on 4 vCPUs (AMD EPYC 9755).", "relaxations with a learned potential, and not DFT (48 atoms): 2 s on one shared H100.", "r²SCAN+rVV10 single point in our DFT code, 6 runs (108 atoms): 47 to 244 s each on 16 vCPUs (AMD EPYC, AMD EPYC 9755).", "r²SCAN+rVV10 relaxation in our DFT code, 11 runs (108 atoms): 172 to 475 s each on 16 vCPUs (AMD EPYC 9755, Intel Xeon 6975P-C).", "HSE06 single point in our DFT code (108 atoms): 14 s on one H200.", "HSE06 relaxation in our DFT code, 7 runs (108 atoms): 18 to 26 s each on one H100.", "HSE06 search for a lower electronic state in our DFT code, 4 runs (108 atoms): 39 to 107 s each on one H100.", "r²SCAN+rVV10 search for a lower electronic state in our DFT code, 4 runs (108 atoms): 474 to 1,189 s each on 16 vCPUs (AMD EPYC 9755, Intel Xeon 6975P-C).", "screened hybrid single point in our DFT code (108 atoms): 36 s on one H200.", "screened hybrid single point with a search for a lower electronic state in our DFT code, 4 runs (108 atoms): 66 to 155 s each on one H100.", "rev-vdW-DF2 single point in our DFT code (108 atoms): 27 s on 16 vCPUs (AMD EPYC).", "rev-vdW-DF2 relaxation with a search for a lower electronic state in our DFT code, 4 runs (108 atoms): 141 to 344 s each on 16 vCPUs (AMD EPYC 9755, Intel Xeon 6975P-C).", "r²SCAN+rVV10 spin–orbit single point in our DFT code (108 atoms): 15 s on one H200.", "r²SCAN+rVV10 spin–orbit single point with a search for a lower electronic state in our DFT code, 4 runs (108 atoms): 26 to 56 s each on one H100."]}